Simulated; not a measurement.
{"formula": "GdLuO3", "space_group": "Pnma", "property": "vacancy", "of": {"defect": "O vacancy", "charge": 0}, "method": {"name": "r²SCAN supercell, relaxed in a fixed cell", "program": "dft", "known_error": "In 25 pure metals the vacancy's energy was 0.3 eV from the measured one on average and up to 1.1 eV off, and O's in twelve oxides 0.8 eV and up to 1.9; no alloy or metallic compound was checked, and of magnetic compounds only two oxides, whose O vacancies were 0.3 and 0.9 eV too high."}, "notes": ["Only the neutral defect was calculated, though in a crystal with a gap a charged one may cost less.", "An element's sites are numbered in the order in which the structure lists them.", "The remaining notes are on the crystal's structure and ground state.", "The gap in r²SCAN is typically 20 to 30% too narrow, by our tests.", "r²SCAN can choose the wrong magnetic order, or give one to a crystal that really has none."], "caution": "The crystal's structure or ground state is in some doubt; see the notes after the results.", "structure": {"cell": {"a": 5.905, "b": 8.263, "c": 5.632}, "sites": [["Gd", "4c", 0.0563, 0.25, 0.4805], ["Lu", "4a", 0, 0, 0], ["O", "4c", 0.4319, 0.25, 0.6406], ["O", "8d", 0.191, 0.5742, 0.6874]], "relaxed_in": "r²SCAN", "starting_structure": "a calculated one from the Materials Project"}, "values": {"formation_energy_with_its_atom_put_in_its_element_eV": null, "element_as": null, "change_of_net_moment_muB": null}, "ground_state": {"method": "r²SCAN", "program": "dft", "energy_above_hull_meV_per_atom": 46, "magnetic_order": "antiferromagnetic"}, "notes_on_the_results": {"notes": ["Its energy isn't settled. The crystal itself has a lower form, into which the defect lets it relax. With the atom put back, the supercell of 80 atoms relaxes to 4 meV per atom under the crystal, or 0.29 eV in all. There O has moved furthest, by 0.28 Å, and to within 0.1 Å the space group is P2_1/c. In a supercell of 80 atoms that repeats every 11.3 Å, the calculation gave 6.92 eV for the vacancy on O2, against O₂ molecules. The vacancy is set against the supercell relaxed without it, which lies 0.29 eV under the undistorted crystal. A lone vacancy's energy in this crystal may be very different, so nothing here counts as a value. A learned potential (PET-OMat) gave DFT its first guess.", "The remaining notes are on the crystal's structure and ground state.", "Another structure of this formula, one built by analogy with a form of GdErO₃, in space group C2, lies 35 meV per atom below the crystal."]}, "run_times": {"this_property": ["The learned potential PET-OMat, relaxations of a supercell with a vacancy (79 atoms, 2 defect positions): 70 s on 16 vCPUs (AMD EPYC).", "r²SCAN relaxation in a fixed cell, 3 runs (8 k-points, spin-polarised): from 2.1 min (80 atoms, 5 steps) to 4.0 min (79 atoms, 8 steps) on 16 vCPUs (AMD EPYC), summing to 8.3 min.", "r²SCAN single point, 2 runs (20 atoms, spin-polarised): 29 s (32 k-points) and 48 s (64 k-points) on 4 vCPUs (AMD EPYC).", "r²SCAN single point, 4 runs (spin-polarised): from 61 s (79 atoms, 8 k-points) to 3.1 min (79 atoms, 16 k-points) on 16 vCPUs (AMD EPYC), summing to 7.8 min.", "Together these used 4.7 vCPU-hours.", "Its runs, timed or not, include those on the perfect crystal, but not any shared ones behind its element's energy."]}}